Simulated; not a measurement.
{"formula": "CoNi7Pt4", "space_group": "P-1", "property": "electric field gradients and quadrupole couplings", "method": {"name": "r²SCAN", "program": "our DFT code", "known_error": "These runs use our DFT code's usual PAW data, as the ground state did."}, "notes": ["The gradients are for atoms at rest. Vzz is the tensor's principal value of largest size. A coupling is the size of eQVzz/h, for the isotope's tabulated quadrupole moment Q (Stone, IAEA, INDC(NDS)-0833, 2021). A site's number counts its element's sites in the structure's order.", "Spin–orbit coupling is left out, which can move the gradients at and beside Pt. In our tests it moved some heavy elements' by next to nothing, and Bi's in Bi₂Se₃ by over half.", "The gradients are those of the magnetic state, whose order, uneven filling of the orbitals or slight distortion can give a site a gradient or an asymmetry that the structure's symmetry forbids. Where it makes a site's atoms differ, the largest is given. An NQR line leaves out the hyperfine field of that order, which would split it.", "The remaining notes are on the crystal's structure and ground state.", "r²SCAN puts the magnetic metals Cr, Fe and Co too low in energy beside many of their compounds, so one that has been made can seem unstable, most of all where that element is among its competing phases.", "r²SCAN can give a metal moments that are too large, or that the real one lacks, and can choose the wrong order."], "caution": "Some of these results are doubtful; see the notes after them.", "structure": {"cell": {"a": 5.169, "b": 5.779, "c": 5.79, "alpha": 72.86, "beta": 77.87, "gamma": 64.27}, "sites": [["Co", "1a", 0, 0, 0], ["Ni", "1d", 0.5, 0, 0], ["Ni", "2i", 0.0909, 0.1619, 0.323], ["Ni", "2i", 0.2489, 0.5035, 0.003], ["Ni", "2i", 0.3282, 0.6778, 0.3197], ["Pt", "2i", 0.1641, 0.34, 0.6801], ["Pt", "2i", 0.4104, 0.8227, 0.6739]], "relaxed_in": "r²SCAN", "starting_structure": "a calculated one from the Alexandria database"}, "values": {"sites": {"Co": {"Vzz_1e21_V_per_m2": -3.37, "asymmetry": 0.49, "isotope": "59Co", "quadrupole_coupling_size_MHz": 34.2, "highest_NQR_line_MHz": 7.14}, "Ni1": {"Vzz_1e21_V_per_m2": 2.88, "asymmetry": 0.53, "isotope": "61Ni", "quadrupole_coupling_size_MHz": 11.3, "highest_NQR_line_MHz": 5.9}, "Ni2": {"Vzz_1e21_V_per_m2": 1.09, "asymmetry": 0.99, "isotope": "61Ni", "quadrupole_coupling_size_MHz": 4.27, "highest_NQR_line_MHz": 2.45}, "Ni3": {"Vzz_1e21_V_per_m2": 1.67, "asymmetry": 0.5, "isotope": "61Ni", "quadrupole_coupling_size_MHz": 6.55, "highest_NQR_line_MHz": 3.41}, "Ni4": {"Vzz_1e21_V_per_m2": -1.16, "asymmetry": 0.57, "isotope": "61Ni", "quadrupole_coupling_size_MHz": 4.55, "highest_NQR_line_MHz": 2.39}, "Pt1": {"Vzz_1e21_V_per_m2": 3.99, "asymmetry": 0.94, "Vzz_axis": "at 47° to its shortest bond (to Ni)"}, "Pt2": {"Vzz_1e21_V_per_m2": 2.42, "asymmetry": 0.59, "Vzz_axis": "at 84° to its shortest bond (to Ni)"}}}, "ground_state": {"method": "r²SCAN", "program": "our DFT code", "energy_above_hull_meV_per_atom": 22, "magnetic_order": "ferromagnetic"}, "notes_on_the_results": {"notes": ["By Löwdin's projections in our DFT code, Pt1's d orbitals hold 9.05 electrons, and dxy + dx²−y² − (dxz + dyz)/2 − dz² is −0.02, with z along the axis of Vzz; Pt2's d orbitals hold 9.05 electrons, and dxy + dx²−y² − (dxz + dyz)/2 − dz² is −0.03, with z along the axis of Vzz. These counts move charge from anions to cations, so they compare only between sites with like neighbours, and to about 0.03 electron. A positive imbalance makes Vzz more positive, but uneven p orbitals, which aren't counted, often outweigh it.", "The gradient at Pt1 and Pt2 is what is left of large parts that cancel.", "The gradient at Ni1, Ni2, Ni3 and Ni4 is less sure than the known error says. In our repeats of gradients over 0.3 × 10²¹ V/m² that passed our other checks, our DFT code's and VASP's sizes differed by over a quarter at 17 of 48 sites of Ni, against 4% of the sites of most other elements.", "At Co, Ni1, Ni2, Ni3 and Ni4, a coarser mesh of k-points may change the gradient by up to a quarter, or by 0.04 × 10²¹ V/m² where it is small.", "We haven't compared a gradient at Pt1 and Pt2 with measurement, so the known error doesn't cover it.", "Where the asymmetry is near 1, Vzz's sign and axis say little."]}, "run_times": {"this_property": ["Our DFT code, r²SCAN single point with electric field gradients (12 atoms, 1,386 k-points, spin-polarised): 8.0 min on 16 vCPUs (Intel Xeon).", "Our DFT code, r²SCAN single point with electric field gradients on a coarser k-mesh as a check (12 atoms, 693 k-points, spin-polarised): 3.5 min on 16 vCPUs (Intel Xeon).", "Our DFT code, r²SCAN single point (12 atoms, 693 k-points, spin-polarised): 4.0 min on 16 vCPUs (AMD EPYC).", "Together these used 4.2 vCPU-hours."]}}